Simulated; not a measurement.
{"material": "amorphous In₅₂Ga₄₈ oxide", "family": "amorphous oxide semiconductors", "design": {"base": "In", "second": "Ga", "second_percent": 48, "third": null, "third_percent": 0, "fourth": null, "fourth_percent": 0}, "nominal_atomic_percent": {"Ga": 19.2, "In": 20.8, "O": 60.0}, "method": "One cell of this glass, which learned potentials quenched from the melt and DFT then relaxed. One cell's values scatter about the glass's. Springs kept the hot anions from pairing. So fast a quench leaves more disorder than a real glass has, and the composition may really crystallise or unmix. VASP then calculated the cells in r²SCAN+rVV10 at one k-point, without spin. A cell counts as relaxed if no force is over 0.15 eV/Å. A learned potential proposes how the ions follow a strain or a field, and directions in which it slides are pinned. That can leave one cell's modulus a fifth too high. The moduli are Voigt's averages, an upper bound. Neighbours are counted within 1.32 times the cation's usual distance to its three nearest anions, and their means are over the cations. The mean bond length averages each kind of bond's median. The formation energy is from the elements' crystals and molecules, whose runs had their own cutoff and k-meshes, with no correction. The electrons' responses are plain r²SCAN's. The spectrum is of independent electrons on a finer mesh, with the empty bands raised by HSE06's shift. Tauc's line is fitted where α is 30,000 to 200,000 per cm, and no gap is given where it ends well below the cells' lowest transitions. The index is at 633 nm, from ε∞ in a finite field, with that spectrum's dispersion.", "check_against_measurements": {"summary": "Against measurements on dense films and bulk glasses of oxides and oxynitrides, this method's mean error, and its root-mean-square error in a change, were: density 1% low and 5% (45 cases); Young's modulus 18% low and 21% (29 cases); index 1% high and 3% (34 cases); dielectric constant κ 3% low and 37% (76 cases); Tauc gap 13% low and 23% (31 cases, and 1 with no value). Over amorphous materials of all sorts, they were 1% high and 2% for 50 bond lengths, and 1% high and 13% for 53 coordination numbers. No formation energy or thermal conductivity was compared.", "properties": {"density": {"bar": "met", "least_change_taken_as_resolved": "12%"}, "Young's modulus": {"bar": "missed, with an error in a change of 21% (23% among films), against a bar of 11% and 64% for predicting no change", "least_change_taken_as_resolved": "26%"}, "refractive index": {"bar": "missed, with an error in a change of 4.1% among films, against a bar of 3.5% and 19% for predicting no change", "least_change_taken_as_resolved": "7%"}, "dielectric constant κ": {"bar": "missed, with an error in a change of 37% (45% among films), against a bar of 15% and 90% for predicting no change", "least_change_taken_as_resolved": "57%"}, "mean bond length": {"bar": "missed, with an error in a change of 2.7% among films, against a bar of 2% and 22% for predicting no change", "least_change_taken_as_resolved": "4%"}, "mean coordination number": {"bar": "missed, with an error in a change of 13% (15% among films), against a bar of 10% and 69% for predicting no change", "least_change_taken_as_resolved": "17%"}}}, "atoms_in_the_cell": {"Ga": 19, "In": 21, "O": 60}, "density_g_per_cm3": 6.43, "youngs_modulus_gpa": 125.403, "mean_coordination": 5.525, "mean_bond_length_angstrom": 2.072, "formation_energy_ev_per_atom": -1.885, "bulk_modulus_gpa": 113.407, "shear_modulus_gpa": 47.656, "failures": [], "structure_from_the_learned_potential": {"cubic_cell_side_angstrom": 10.692, "positions_angstrom": {"Ga": [[7.206, 1.109, 6.179], [3.728, 4.716, 2.274], [7.419, 2.108, 9.232], [3.313, 0.669, 2.671], [9.115, 8.225, 2.367], [8.203, 8.563, 5.784], [6.926, 5.35, 6.259], [3.193, 8.333, 10.396], [7.843, 2.903, 3.346], [8.047, 9.583, 8.561], [5.624, 7.933, 8.278], [2.092, 0.311, 6.042], [2.576, 0.798, 9.669], [0.887, 9.996, 3.191], [1.181, 2.234, 1.47], [7.185, 7.802, 0.48], [10.397, 3.357, 9.887], [0.623, 5.63, 6.271], [4.991, 0.615, 7.973]], "In": [[0.164, 8.728, 10.268], [7.148, 10.469, 3.443], [0.78, 5.621, 1.499], [9.007, 0.496, 0.928], [4.99, 5.169, 9.518], [8.762, 6.349, 8.97], [7.705, 4.893, 1.079], [3.613, 7.788, 2.722], [0.465, 8.456, 6.656], [6.105, 6.854, 3.755], [5.249, 2.504, 0.746], [2.224, 3.034, 7.584], [10.307, 0.758, 7.78], [9.288, 5.655, 4.09], [3.845, 5.796, 6.285], [1.695, 5.962, 9.016], [4.868, 2.826, 4.976], [5.698, 10.264, 0.496], [1.629, 3.069, 4.313], [4.76, 9.429, 5.333], [9.386, 3.51, 6.606]], "O": [[10.335, 6.863, 2.704], [5.593, 8.973, 3.451], [5.078, 0.801, 2.089], [4.536, 8.557, 0.901], [9.284, 9.56, 6.992], [0.426, 4.417, 7.698], [1.414, 1.168, 3.091], [1.231, 3.77, 2.403], [3.191, 1.111, 7.705], [9.17, 2.464, 8.696], [9.02, 4.23, 2.584], [10.305, 2.085, 0.593], [4.171, 7.435, 4.919], [1.114, 9.662, 4.965], [6.517, 3.526, 2.101], [4.571, 0.749, 9.81], [8.034, 4.107, 5.03], [1.107, 1.947, 9.059], [3.61, 0.484, 4.839], [9.492, 10.292, 9.594], [9.032, 7.692, 0.006], [5.593, 6.156, 7.491], [8.561, 1.214, 2.839], [7.537, 7.948, 7.724], [1.25, 10.147, 7.503], [7.169, 1.22, 0.155], [0.016, 7.319, 8.571], [0.11, 4.39, 5.028], [2.6, 9.59, 2.564], [4.833, 9.459, 7.438], [8.737, 9.017, 4.012], [4.975, 6.096, 2.303], [10.41, 9.589, 1.76], [6.745, 6.191, 10.285], [7.623, 6.908, 2.157], [9.156, 4.741, 10.296], [4.042, 7.255, 9.175], [8.189, 4.978, 7.522], [6.638, 1.775, 4.417], [7.096, 0.521, 8.167], [5.476, 4.89, 5.161], [3.685, 3.051, 3.239], [1.099, 1.895, 6.052], [6.543, 8.942, 9.74], [2.695, 1.458, 0.806], [8.989, 1.536, 6.228], [1.692, 7.23, 0.116], [6.165, 3.371, 9.635], [1.088, 4.516, 10.433], [3.286, 4.717, 8.324], [1.994, 6.71, 6.818], [10.08, 6.898, 5.754], [6.872, 10.017, 5.611], [7.598, 9.491, 1.472], [2.059, 9.74, 10.038], [7.535, 6.839, 5.199], [3.017, 3.849, 5.763], [2.453, 6.036, 2.706], [4.047, 4.208, 0.518], [5.629, 1.958, 6.796]]}}, "structure_relaxed_by_dft": {"cubic_cell_side_angstrom": 10.664, "positions_angstrom": {"Ga": [[7.194, 1.095, 6.158], [3.656, 4.683, 2.271], [7.398, 2.107, 9.207], [3.324, 0.721, 2.693], [9.076, 8.219, 2.332], [8.213, 8.514, 5.77], [6.896, 5.313, 6.236], [3.187, 8.315, 10.387], [7.838, 2.892, 3.343], [8.033, 9.549, 8.542], [5.605, 7.907, 8.249], [2.107, 0.319, 6.05], [2.578, 0.804, 9.645], [0.887, 9.981, 3.19], [1.189, 2.237, 1.456], [7.141, 7.768, 0.481], [10.388, 3.36, 9.835], [0.594, 5.628, 6.263], [4.998, 0.615, 7.952]], "In": [[0.163, 8.713, 10.259], [7.133, 10.442, 3.439], [0.748, 5.614, 1.494], [8.994, 0.508, 0.927], [4.969, 5.151, 9.491], [8.74, 6.332, 8.935], [7.68, 4.87, 1.064], [3.58, 7.768, 2.721], [0.493, 8.438, 6.651], [6.071, 6.814, 3.733], [5.217, 2.498, 0.76], [2.215, 3.036, 7.56], [10.286, 0.745, 7.761], [9.239, 5.661, 4.068], [3.825, 5.773, 6.249], [1.713, 5.969, 8.997], [4.844, 2.792, 4.96], [5.685, 10.234, 0.507], [1.581, 3.052, 4.304], [4.753, 9.404, 5.309], [9.364, 3.482, 6.575]], "O": [[10.302, 6.866, 2.697], [5.588, 8.937, 3.434], [5.1, 0.791, 2.101], [4.552, 8.51, 0.908], [9.283, 9.536, 6.982], [0.414, 4.407, 7.69], [1.383, 1.182, 3.091], [1.283, 3.784, 2.386], [3.194, 1.123, 7.67], [9.148, 2.452, 8.658], [9.022, 4.229, 2.56], [10.276, 2.102, 0.59], [4.143, 7.416, 4.911], [1.137, 9.635, 4.969], [6.508, 3.507, 2.098], [4.563, 0.742, 9.786], [8.004, 4.076, 5.0], [1.109, 1.95, 9.042], [3.624, 0.52, 4.835], [9.473, 10.273, 9.579], [9.004, 7.668, 0.013], [5.573, 6.136, 7.46], [8.572, 1.208, 2.843], [7.534, 7.906, 7.7], [1.274, 10.116, 7.519], [7.153, 1.215, 0.159], [0.027, 7.307, 8.558], [0.089, 4.391, 5.006], [2.612, 9.595, 2.567], [4.808, 9.432, 7.416], [8.724, 8.998, 3.999], [4.929, 6.056, 2.29], [10.396, 9.577, 1.738], [6.719, 6.167, 10.233], [7.588, 6.867, 2.153], [9.138, 4.733, 10.26], [4.003, 7.227, 9.143], [8.173, 4.949, 7.493], [6.615, 1.745, 4.401], [7.077, 0.512, 8.143], [5.446, 4.858, 5.126], [3.673, 2.973, 3.21], [1.071, 1.888, 6.052], [6.516, 8.92, 9.709], [2.724, 1.476, 0.81], [8.98, 1.509, 6.191], [1.683, 7.22, 0.145], [6.14, 3.367, 9.615], [1.106, 4.52, 10.4], [3.282, 4.705, 8.28], [1.984, 6.702, 6.79], [10.023, 6.91, 5.746], [6.857, 9.965, 5.608], [7.588, 9.461, 1.472], [2.053, 9.728, 10.046], [7.506, 6.804, 5.176], [2.983, 3.839, 5.718], [2.41, 6.034, 2.735], [4.012, 4.195, 0.506], [5.629, 1.986, 6.791]]}}, "run_times": ["melt and quench on the learned potential PET-MAD-S 1.6 (with VASP's single points, to correct its pressure), 6 runs (100 atoms): 1,798 to 3,462 s each on 16 vCPUs (AMD EPYC, Intel Xeon).", "r²SCAN+rVV10 relaxation in VASP, 6 runs (100 atoms): 832 to 5,192 s each on 16 vCPUs (AMD EPYC, Intel Xeon).", "r²SCAN response to a field in VASP, 3 runs (100 atoms): 1,247 to 2,251 s each on 16 vCPUs (AMD EPYC, Intel Xeon).", "r²SCAN+rVV10 force constants in VASP, 3 runs (100 atoms): 1,573 to 2,332 s each on 16 vCPUs (AMD EPYC, Intel Xeon).", "r²SCAN+rVV10 elastic constants in VASP, 5 runs (100 atoms): 2,527 to 9,895 s each on 16 vCPUs (AMD EPYC, Intel Xeon).", "HSE06 levels in VASP, 3 runs (100 atoms): 145 to 398 s each on 16 vCPUs (AMD EPYC, Intel Xeon).", "r²SCAN optical spectrum in VASP, 3 runs (100 atoms): 1,537 to 2,402 s each on 16 vCPUs (AMD EPYC, Intel Xeon)."]}